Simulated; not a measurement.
{"formula": "Fe3Pd3Pt2", "space_group": "Cmmm", "property": "magnetic ground state among collinear orders", "method": {"name": "r²SCAN", "program": "dft", "known_error": "On metals of V to Ni other than oxides and halides in our tests, it told rightly whether a magnet has a net moment or is an antiferromagnet in 82 of 96, made strong magnets' net moments 14% too large on average, and gave moments to 13 of 22 that have no magnetic order. Its competing phases and elements may have used any of our builds. Put on one zero, their energies agreed within 0.13 meV per atom in nine of ten, but about one magnetic run in fifty ended in another state."}, "notes": ["The moments are spins alone, and a site's is that within a sphere whose radius is about 0.4 of its atom's shortest bond.", "A label such as Fe1 counts that element's sites, in the structure's order.", "The values with spin–orbit coupling rest on a further run, with no atom moved and the spins started along c. All the others leave it out.", "Moments that are too large can reverse the polarisation's sign, as they do in iron.", "r²SCAN puts the magnetic metals Cr, Fe and Co too low in energy beside many of their compounds, so one that has been made can seem unstable, most of all where that element is among its competing phases.", "In our tests r²SCAN made most magnetic metals' net moments too large, a few by over half. A weak moment can be several times too large, and even a large one may not be real."], "caution": "Some of these results are doubtful; see the notes after them.", "structure": {"cell": {"a": 7.557, "b": 7.881, "c": 3.808}, "sites": [["Fe", "2a", 0, 0, 0], ["Fe", "4j", 0, 0.2534, 0.5], ["Pd", "2b", 0.5, 0, 0], ["Pd", "4h", 0.2373, 0, 0.5], ["Pt", "4e", 0.25, 0.25, 0]], "relaxed_in": "r²SCAN", "starting_structure": "a calculated one from the Open Quantum Materials Database"}, "values": {"magnetic_order": "ferromagnetic", "kind_of_order_is_decided_in_this_method": true, "net_moment_μB_per_formula_unit": 11.83, "magnetisation_T": 1.22, "site_moments_μB": {"Fe1": 3.29, "Fe2": 3.44, "Pd1": 0.36, "Pd2": 0.39, "Pt": 0.45}, "spin_polarisation_at_fermi_level_percent": -45, "with_spin_orbit": {"sizes_of_spin_moments_μB": {"Fe": {"from": 3.29, "to": 3.43}, "Pd": 0.38, "Pt": 0.45}, "net_spin_moment_μB_per_formula_unit": 11.8}, "without_it_on_the_same_k_points": {"sizes_of_spin_moments_μB": {"Fe": {"from": 3.3, "to": 3.44}, "Pd": 0.39, "Pt": 0.46}, "net_spin_moment_μB_per_formula_unit": 11.86}, "list_of_orders": [{"order": "parallel spins", "energy_meV_per_magnetic_atom": 0}, {"order": "spins opposed in none of the Fe1–Fe2 pairs at 2.76 Å, all of the Fe2–Fe2 pairs at 3.77 Å and none of the Fe1–Fe1 pairs at 3.81 Å", "energy_meV_per_magnetic_atom": 14.5}, {"order": "spins opposed in none of the Fe1–Fe2 pairs at 2.76 Å, half of the Fe2–Fe2 pairs at 3.77 Å and none of the Fe1–Fe1 pairs at 3.81 Å", "energy_meV_per_magnetic_atom": 22}, {"order": "spins opposed in all of the Fe1–Fe2 pairs at 2.76 Å, all of the Fe2–Fe2 pairs at 3.77 Å and none of the Fe1–Fe1 pairs at 3.81 Å", "energy_meV_per_magnetic_atom": 60}]}, "ground_state": {"method": "r²SCAN", "program": "dft", "energy_above_hull_meV_per_atom": 25}, "notes_on_the_results": {"notes": ["By their coarse meshes of k-points, the list's energies can be several meV off.", "The polarisation is averaged over about 0.1 eV, and is negative since it favours the minority spin.", "This is the lowest state found from 16 collinear starts. The list's distances and energies, per Fe, are from rougher runs with fewer k-points, on the structure relaxed from parallel spins. With the two compared states relaxed and with the full k-points, the best other state lies 7.7 meV per Fe higher. The list leaves out further states, from +55 up.", "The best other state, which lay at +14.5 meV per Fe in the rougher runs, has relaxed into a structure that differs from the ground state's by a strain of up to 1.6%. A start with parallel spins that is relaxed from there reaches no clearly lower form."]}}